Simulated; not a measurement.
{"formula": "Ba4TbSbO8", "space_group": "Cmmm", "property": "band gap", "method": {"name": "HSE06, without phonons or spin–orbit coupling, but for the values that name the coupling", "program": "our DFT code", "known_error": "In our tests on crystals other than halides to which it gave 4 to 6 eV, HSE06 missed 14 measured band gaps by 0.4 eV on average, nearly always too narrow, and 28 edges of absorption by as much, either way."}, "notes": ["Real 4f levels can lie within the gap, and absorb light below it.", "Coordinates of k are in the reciprocal axes of the conventional cell.", "The remaining notes are on the crystal's structure and ground state.", "Tb is calculated as trivalent, with its 4f electrons held in the core, so their moment and levels are left out. Its PAW file is pslibrary's, regenerated with an added f projector that was set by agreement with VASP.", "The ground state's values with spin–orbit coupling are our DFT code's without it, plus the changes that VASP finds in r²SCAN, since our DFT code can't add it with our PAW files that hold 4f electrons in the core."], "structure": {"cell": {"a": 5.946, "b": 13.528, "c": 5.977}, "sites": [["Ba", "4i", 0, 0.3529, 0], ["Ba", "4j", 0, 0.1484, 0.5], ["Tb", "2a", 0, 0, 0], ["Sb", "2c", 0.5, 0, 0.5], ["O", "4i", 0, 0.1671, 0], ["O", "4j", 0, 0.3495, 0.5], ["O", "8o", 0.2621, 0, 0.268]], "relaxed_in": "r²SCAN", "starting_structure": "a guess, made by putting other elements into another crystal's structure, and relaxing or resizing it with learned potentials"}, "values": {"band_gap_eV": 4.62, "gap_type": "indirect", "valence_top_at": "zone-boundary point k = (0, 0, 0.5)", "conduction_bottom_at": "zone-boundary point k = (0, 1, 0)", "least_direct_gap_eV": 4.83, "least_direct_gap_at": "zone-boundary point k = (0, 1, 0)", "band_gap_with_spin_orbit_eV": 4.61, "least_direct_gap_with_spin_orbit_eV": 4.81}, "ground_state": {"method": "r²SCAN", "program": "our DFT code", "energy_above_hull_meV_per_atom": 0, "band_gap_eV": 3.56, "band_gap_with_spin_orbit_eV": 3.55, "magnetic_order_without_4f_moments": "none"}, "notes_on_the_results": {"notes": ["The gap with spin–orbit coupling is HSE06's, less the 0.01 eV that the coupling takes from the gap in VASP's r²SCAN on this structure. That is only an estimate. The least direct gap with it is estimated in the same way. The coupling can't be added in our DFT code, since our PAW files with 4f electrons in the core are only scalar-relativistic.", "The remaining notes are on the crystal's structure and ground state.", "Tb's filled 4f level can really lie above the anions' bands, and narrow the gap greatly. Tb₂O₃'s measured optical gap is 3.8 eV (quoted by Gillen et al., arXiv:1208.0503), while in our test HSE06 gave 5.1 with Tb's 4f shell frozen."]}, "run_times": {"this_property": ["Our DFT code, HSE06 single point with band energies (14 atoms, 36 k-points, bands at 3 k-points): 77 s on 16 vCPUs (Intel Xeon)."]}}